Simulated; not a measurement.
{"formula": "HfF4", "space_group": "P4_2/m", "property": "large polarons", "method": {"name": "r²SCAN, by Fröhlich's model and Feynman's solution of it, from the band masses, the Born charges and the vibrations at Γ", "program": "dft", "known_error": "In our tests on six simple semiconductors and halides, the electrons' coupling lay within 20% of the value that follows from measurements in five (listed by Devreese, arXiv:cond-mat/0004497) and was half of it in CuCl (whose measured phonon we took from memory), and holes, edges of d or f bands and compounds of Pb, Bi or Po weren't tested."}, "notes": ["Spin–orbit coupling is left out. Where an edge is made of the levels of Hf, other than s levels, it can change that carrier's mass severalfold, and the other values change with the mass.", "Masses are in electron masses, at the polar phonons' energy from each band edge, and α is the Fröhlich coupling. The model leaves out short-range forces, which can trap a carrier whatever its α.", "The remaining notes are on the crystal's structure and ground state.", "The gap of a halide in r²SCAN is typically 25 to 35% too narrow, by our tests."], "caution": "Some of these results are doubtful; see the notes after them.", "structure": {"cell": {"a": 7.867, "c": 7.681}, "sites": [["Hf", "8k", 0.1805, 0.3174, 0.2302], ["F", "4i", 0, 0.5, 0.2986], ["F", "4j", 0.1645, 0.4615, 0], ["F", "4j", 0.2084, 0.1717, 0], ["F", "4j", 0.3182, 0.8049, 0], ["F", "8k", 0.0597, 0.7885, 0.193], ["F", "8k", 0.2967, 0.5629, 0.2873]], "relaxed_in": "r²SCAN", "starting_structure": "a calculated one from the Materials Cloud three-dimensional crystals database, as copied in the data set Massive Atomic Diversity"}, "values": {"electron_frohlich_coupling": 6.79, "electron_polaron_binding_meV": null, "electron_polaron_mass_m_e": null, "hole_frohlich_coupling": 9.82, "hole_polaron_binding_meV": null, "hole_polaron_mass_m_e": null, "mean_longitudinal_polar_phonon_meV": 60}, "ground_state": {"method": "r²SCAN", "program": "dft", "energy_above_hull_meV_per_atom": 0, "magnetic_order": "none"}, "notes_on_the_results": {"notes": ["ε∞ is 2.61 and ε₀ is 9.58, and 1/ε∞ − 1/ε₀, as a mean over directions, is 0.279. The longitudinal polar modes that screen most lie between 38 and 77 meV.", "Electrons, at M: the conductivity mass is 2.5, and α uses ⟨√m⟩² = 2.5. Summed over the polar modes, α is 6.79, and with a mean phonon of 60 meV the length √(ħ/2mω) is 5.0 Å. The polaron is bound by 466 meV, and its mass is 33. The polaron's binding and mass count as no value, since so strongly coupled a carrier may well trap itself and hop, which a large polaron's model doesn't describe.", "Holes, at A: the conductivity mass is 4.4, and α uses ⟨√m⟩² = 5.3, over 2 bands. Summed over the polar modes, α is 9.82, and with a mean phonon of 60 meV the length √(ħ/2mω) is 3.5 Å. The polaron is bound by 786 meV, and its mass is 2700. With the band's anisotropy, the coupling is taken to add to the polaron's mass as α = 14.19 would in a round band. The bands' mixing, which is left out, would make the polaron heavier. By direction and band, the masses run from about 2.5 to 110 or more, so one mass stands for them only roughly. The polaron's binding and mass count as no value, since so strongly coupled a carrier may well trap itself and hop, which a large polaron's model doesn't describe."]}, "run_times": {"this_property": ["r²SCAN DFPT Γ-point phonons, permittivity and Born charges with their ground state (40 atoms, 3×3×3 k-mesh, further k-points of its own for the field's response): 2.0 min on 16 vCPUs (AMD EPYC).", "r²SCAN single point with band energies, 4 runs (40 atoms, 3×3×3 k-mesh): from 8 s (bands at 5 k-points) to 27 s (bands at 49 k-points) on 16 vCPUs (AMD EPYC), summing to 70 s.", "Together these used 51 vCPU-minutes."]}}